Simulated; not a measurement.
{"formula": "Ca6AuSb2", "space_group": "P-62m", "property": "Mössbauer parameters", "of": {"nucleus": "197Au"}, "method": {"name": "r²SCAN+rVV10", "program": "dft", "known_error": "Those of linear gold(I) were 11 to 38% too small, and those of square-planar gold(III) up to 1.9 mm/s off, most of all where the measured one is near zero."}, "notes": ["Spin–orbit coupling is left out, which can move the gradients at and beside Au and Sb. In our tests it moved some heavy elements' by next to nothing, and Bi's in Bi₂Se₃ by over half.", "The line was fitted to shifts from −1.47 to +2.45 mm/s, so one outside that range may be further off."], "values": {"sites": {"Au": {"isomer_shift_mm_per_s": null, "quadrupole_splitting_mm_per_s": 2.69, "Vzz_1e21_V_per_m2": 25.4, "asymmetry": 0, "Vzz_axis": "along c"}}}, "structure": {"cell": {"a": 8.257, "c": 4.57}, "sites": [["Ca", "3f", 0.4084, 0, 0], ["Ca", "3g", 0.7527, 0, 0.5], ["Au", "1a", 0, 0, 0], ["Sb", "2d", "1/3", "2/3", 0.5]], "relaxed_in": "r²SCAN+rVV10", "starting_structure": "a calculated one from the Alexandria database"}, "ground_state": {"method": "r²SCAN+rVV10", "program": "dft", "energy_above_hull_meV_per_atom": 19, "magnetic_order": "none"}, "notes_on_the_results": {"notes": ["The parameters are for atoms at rest. Velocities are for the γ ray of 77.3 keV. The splitting has the sign of eQVzz, for the ground level's tabulated quadrupole moment Q of +547 mb (Stone, IAEA, INDC(NDS)-0833, 2021).", "At Au the isomer shift comes out as +5.53 mm/s.", "By Löwdin's projections in the DFT code, Au's d orbitals hold 9.61 electrons, and dxy + dx²−y² − (dxz + dyz)/2 − dz² is +0.02, with z along the axis of Vzz. These counts move charge from anions to cations, so they compare only between sites with like neighbours, and to about 0.03 electron. A positive imbalance makes Vzz more positive, but uneven p orbitals, which aren't counted, often outweigh it.", "The isomer shift is against a source in Pt, from the density at the nucleus by a straight line that is fitted to the measured shifts of 12 sites. It misses those by nearly a fifth of their range, so the shift isn't given as a value."]}, "run_times": {"this_property": ["r²SCAN+rVV10 single point with electric field gradients (9 atoms, 1,800 k-points): 2.7 min on 4 vCPUs (Intel Xeon).", "r²SCAN+rVV10 single point with electric field gradients on a coarser k-mesh as a check (9 atoms, 896 k-points): 2.0 min on 4 vCPUs (Intel Xeon).", "r²SCAN+rVV10 single point (9 atoms, 396 k-points): 41 s on 4 vCPUs (AMD EPYC).", "Together these used 22 vCPU-minutes."]}}